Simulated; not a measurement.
{"material": "amorphous Ta₉₄Hf₆ oxide", "family": "amorphous high-κ oxides", "design": {"base": "Ta", "second": "Hf", "second_percent": 6, "third": null, "third_percent": 0, "fourth": null, "fourth_percent": 0, "nitrogen": 0}, "nominal_atomic_percent": {"Hf": 1.73, "O": 71.18, "Ta": 27.09}, "method": "One cell of this glass, which learned potentials quenched from the melt and DFT then relaxed. One cell's values scatter about the glass's. Springs kept the hot anions from pairing. So fast a quench leaves more disorder than a real glass has, and the composition may really crystallise or unmix. VASP then calculated the cells in r²SCAN+rVV10 at one k-point, without spin. A learned potential proposes how the ions follow a strain or a field, and directions in which it slides are pinned. That can leave one cell's modulus a fifth too high. The moduli are Voigt's averages, an upper bound. Neighbours are counted within 1.32 times the cation's usual distance to its three nearest anions, and their means are over the cations. The mean bond length averages each kind of bond's median. The formation energy is from the elements' crystals and molecules, with no correction. The electrons' responses are plain r²SCAN's. The spectrum is of independent electrons on a finer mesh, with the empty bands raised by HSE06's shift. Tauc's line is fitted where α is 30,000 to 200,000 per cm, and no gap is given where it ends well below the cells' lowest transitions. The index is at 633 nm, from ε∞ in a finite field, with that spectrum's dispersion.", "check_against_measurements": {"summary": "Against measurements on dense films and bulk glasses of oxides and oxynitrides, this method's mean error, and its root-mean-square error in a change, were: density 1% low and 5% (45 cases); Young's modulus 18% low and 21% (29 cases); index 1% high and 3% (34 cases); dielectric constant κ 3% low and 37% (76 cases); Tauc gap 13% low and 23% (31 cases, and 1 with no value). Over amorphous materials of all sorts, they were 1% high and 2% for 50 bond lengths, and 1% high and 13% for 53 coordination numbers. No formation energy or thermal conductivity was compared.", "properties": {"density": {"bar": "met", "least_change_taken_as_resolved": "12%"}, "Young's modulus": {"bar": "missed, with an error in a change of 21% (23% among films), against a bar of 11% and 64% for predicting no change", "least_change_taken_as_resolved": "26%"}, "refractive index": {"bar": "missed, with an error in a change of 4.1% among films, against a bar of 3.5% and 19% for predicting no change", "least_change_taken_as_resolved": "7%"}, "dielectric constant κ": {"bar": "missed, with an error in a change of 37% (45% among films), against a bar of 15% and 90% for predicting no change", "least_change_taken_as_resolved": "57%"}, "Tauc gap": {"bar": "missed, with an error in a change of 23%, against a bar of 9% and 39% for predicting no change", "least_change_taken_as_resolved": "26%"}, "mean bond length": {"bar": "missed, with an error in a change of 2.7% among films, against a bar of 2% and 22% for predicting no change", "least_change_taken_as_resolved": "4%"}, "mean coordination number": {"bar": "missed, with an error in a change of 13% (15% among films), against a bar of 10% and 69% for predicting no change", "least_change_taken_as_resolved": "17%"}}}, "atoms_in_the_cell": {"Hf": 2, "O": 69, "Ta": 26}, "density_g_per_cm3": 7.646, "youngs_modulus_gpa": 92.703, "mean_coordination": 5.714, "mean_bond_length_angstrom": 1.973, "formation_energy_ev_per_atom": -3.071, "static_dielectric_constant": 17.462, "refractive_index": 2.104, "tauc_gap_ev": 4.677, "bulk_modulus_gpa": 69.463, "shear_modulus_gpa": 36.281, "electronic_dielectric_constant": 4.246, "hse06_gap_between_levels_at_gamma_ev": 4.534, "failures": [], "structure_from_the_learned_potential": {"cubic_cell_side_angstrom": 11.077, "positions_angstrom": {"Hf": [[5.066, 3.322, 0.988], [10.484, 9.802, 1.199]], "O": [[0.015, 9.184, 3.182], [2.554, 7.103, 8.454], [3.773, 7.942, 0.915], [5.81, 9.197, 10.808], [1.816, 0.062, 4.42], [5.74, 1.714, 2.243], [7.429, 5.53, 5.743], [10.998, 6.042, 9.953], [8.477, 2.206, 1.737], [4.686, 3.964, 2.876], [7.647, 10.947, 4.415], [0.316, 5.321, 4.378], [0.537, 5.788, 7.405], [5.445, 2.67, 10.11], [5.58, 3.588, 5.567], [8.791, 6.4, 7.811], [11.031, 2.171, 3.899], [4.537, 10.312, 9.048], [9.502, 0.115, 2.572], [4.804, 0.719, 4.721], [3.815, 3.505, 7.903], [3.13, 1.125, 6.895], [4.04, 7.207, 5.931], [2.926, 0.987, 9.902], [9.479, 0.272, 7.971], [6.255, 8.212, 2.814], [7.0, 10.598, 1.614], [0.908, 0.18, 1.803], [0.472, 8.472, 0.22], [8.617, 4.912, 9.808], [9.558, 4.182, 6.605], [8.726, 9.074, 7.054], [9.544, 7.32, 4.871], [2.992, 9.719, 6.872], [0.559, 1.749, 10.766], [1.982, 6.465, 0.082], [7.706, 10.299, 9.501], [3.485, 10.76, 1.047], [8.765, 2.038, 10.08], [7.05, 3.297, 7.63], [8.821, 7.998, 9.778], [0.874, 0.445, 8.357], [5.925, 5.446, 9.099], [10.177, 10.85, 5.275], [0.86, 2.958, 6.296], [6.536, 7.861, 8.378], [2.373, 9.351, 9.757], [6.636, 10.688, 7.001], [4.274, 5.114, 0.56], [10.188, 10.64, 10.364], [8.924, 3.91, 4.26], [1.755, 4.837, 1.86], [7.051, 2.376, 4.132], [6.996, 6.955, 0.228], [6.935, 4.093, 0.74], [1.909, 7.19, 2.895], [10.727, 3.243, 8.767], [6.646, 8.054, 5.409], [3.164, 2.658, 4.64], [8.479, 1.834, 6.124], [4.408, 6.463, 3.222], [0.066, 8.585, 8.501], [10.522, 6.572, 2.141], [2.683, 4.979, 6.049], [1.221, 7.711, 5.496], [10.272, 4.108, 0.765], [8.856, 8.697, 1.4], [3.101, 2.505, 1.192], [4.009, 9.301, 4.25]], "Ta": [[10.188, 5.024, 8.258], [2.691, 3.098, 6.344], [10.45, 1.435, 9.312], [1.158, 7.622, 9.73], [7.547, 0.888, 2.754], [5.539, 3.701, 8.606], [10.632, 3.788, 4.962], [3.929, 9.439, 10.948], [6.283, 9.718, 8.559], [7.503, 6.527, 9.581], [3.367, 10.77, 5.297], [0.311, 7.386, 3.789], [2.153, 1.123, 0.571], [11.063, 0.31, 3.726], [5.046, 7.772, 4.391], [8.424, 0.004, 6.143], [9.492, 9.499, 8.87], [8.574, 3.391, 0.29], [2.622, 10.972, 8.357], [2.328, 6.711, 6.621], [7.028, 8.681, 1.24], [7.563, 3.576, 5.688], [0.346, 5.585, 0.893], [8.214, 7.232, 6.097], [3.25, 6.164, 1.691], [5.079, 2.573, 4.017]]}}, "structure_relaxed_by_dft": {"cubic_cell_side_angstrom": 11.022, "positions_angstrom": {"Hf": [[5.149, 3.339, 1.024], [10.459, 9.598, 1.139]], "O": [[0.015, 9.134, 3.156], [2.695, 7.181, 8.334], [3.898, 7.97, 0.794], [5.722, 9.553, 10.706], [1.835, 0.059, 4.245], [5.753, 1.786, 2.312], [7.402, 5.594, 5.537], [10.932, 5.798, 10.006], [8.484, 2.221, 1.867], [4.655, 3.991, 2.907], [7.608, 10.932, 4.532], [0.439, 5.219, 4.266], [0.407, 6.309, 7.73], [5.669, 2.681, 10.102], [5.62, 3.632, 5.647], [8.555, 6.313, 7.691], [10.959, 2.103, 3.771], [4.27, 9.919, 8.775], [9.367, 11.021, 2.577], [4.71, 0.745, 4.669], [3.894, 3.192, 7.939], [2.991, 0.863, 6.87], [4.209, 6.87, 5.854], [2.842, 0.402, 10.006], [9.427, 0.335, 8.03], [6.268, 7.951, 2.746], [6.769, 10.552, 1.823], [0.793, 0.145, 1.725], [0.158, 7.988, 0.184], [8.561, 4.922, 9.738], [9.679, 4.375, 6.508], [8.789, 9.054, 7.014], [9.555, 7.363, 4.868], [2.657, 9.449, 6.678], [0.666, 1.876, 10.722], [2.098, 6.511, 10.813], [7.785, 10.077, 9.564], [3.372, 10.648, 1.322], [8.837, 2.119, 10.198], [7.231, 3.333, 7.6], [9.034, 7.81, 9.533], [0.906, 0.657, 8.309], [5.87, 5.402, 8.936], [10.187, 10.788, 5.306], [0.746, 2.75, 6.242], [6.534, 7.919, 8.253], [2.168, 9.075, 9.938], [6.709, 10.806, 7.175], [4.386, 5.104, 0.462], [10.285, 10.576, 10.351], [8.928, 3.929, 4.188], [1.786, 4.835, 1.542], [7.029, 2.382, 4.207], [6.836, 7.156, 0.007], [6.993, 4.236, 0.904], [1.552, 7.096, 2.356], [10.659, 3.303, 8.667], [6.623, 8.16, 5.355], [3.166, 2.764, 4.814], [8.67, 1.942, 6.049], [4.103, 6.523, 3.13], [0.425, 9.029, 8.374], [10.127, 6.55, 2.305], [2.421, 4.814, 6.524], [1.393, 7.478, 5.254], [10.19, 4.347, 0.977], [8.676, 8.758, 1.249], [3.254, 2.449, 1.049], [4.045, 9.187, 4.309]], "Ta": [[10.04, 5.064, 8.294], [2.572, 2.837, 6.525], [10.448, 1.522, 9.335], [1.085, 7.34, 9.422], [7.523, 0.889, 2.86], [5.628, 3.596, 8.52], [10.643, 3.713, 4.866], [3.799, 9.582, 10.891], [6.209, 9.722, 8.626], [7.405, 6.501, 9.411], [3.287, 10.711, 5.268], [0.202, 7.286, 3.722], [2.152, 1.079, 0.628], [10.974, 0.231, 3.663], [5.054, 7.668, 4.293], [8.484, 0.113, 6.208], [9.523, 9.463, 8.83], [8.626, 3.483, 0.498], [2.184, 10.336, 8.327], [2.478, 6.646, 6.546], [6.86, 8.744, 1.197], [7.609, 3.649, 5.649], [0.331, 5.924, 0.969], [8.145, 7.291, 6.024], [3.25, 6.175, 1.438], [5.05, 2.629, 4.086]]}}, "run_times": ["melt and quench on the learned potential PET-MAD-S 1.6 (with VASP's single points, to correct its pressure), 6 runs (97 to 101 atoms): 2,884 to 8,053 s each on 4 vCPUs (AMD EPYC, Intel Xeon).", "r²SCAN+rVV10 relaxation in VASP, 6 runs (97 to 101 atoms): 621 to 2,046 s each on 16 vCPUs (AMD EPYC, Intel Xeon).", "r²SCAN response to a field in VASP, 4 runs (97 to 101 atoms): 1,898 to 3,683 s each on 16 vCPUs (AMD EPYC).", "r²SCAN+rVV10 force constants in VASP, 4 runs (97 to 101 atoms): 384 to 795 s each on 16 vCPUs (AMD EPYC).", "r²SCAN+rVV10 elastic constants in VASP, with no result: 801 s on 16 vCPUs (Intel Xeon).", "HSE06 levels in VASP, 4 runs (97 to 101 atoms): 240 to 319 s each on 16 vCPUs (AMD EPYC, Intel Xeon).", "r²SCAN optical spectrum in VASP, 4 runs (97 to 101 atoms): 452 to 1,069 s each on 16 vCPUs (AMD EPYC, Intel Xeon).", "r²SCAN+rVV10 elastic constants in VASP, 5 runs (97 to 101 atoms): 909 to 1,598 s each on 16 vCPUs (AMD EPYC)."]}